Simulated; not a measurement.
{"title": "Diffusion of Zn through NbC, by Nb vacancies", "series": ["Guests in NbC, on the Nb site", "Zn in conducting carbides, on a metal's site"], "method": "Plane-wave PAW DFT in our DFT code, in a neutral periodic cell of the ideal crystal, of fixed size, at 0 K, with no zero-point energy or spin–orbit coupling. The learned potential PET-OMat-S 1.0 proposed starting structures, and gives none of the values. r²SCAN relaxed them with quicker settings: a 2×2×2 k-mesh, a smearing of 0.2 eV, coarser grids, larger cores for a host's late metals, and plane waves that fade out around 390 eV. r²SCAN's energies are single points at those structures, on a 5×5×5 mesh (interpolated from a coarser one) with that cutoff at 390 eV and a search for lower electronic and magnetic states, and are extrapolated from a smearing of 0.1 eV to none. PBEsol, RPBE and optB86b-vdW gave single points on the coarse mesh, with spin only where r²SCAN has moments and with those structures stretched to each one's own lattice, and take r²SCAN's correction for the mesh.", "search": "The potential found 32 forms and tried 145 paths between them. r²SCAN then made 17 relaxations, screened the saddles that could matter by single points, and made 4 climbing-image elastic bands, from bent starts. No saddle's vibrations were calculated. The search allows one vacancy, within 5.8 Å of the guest, and at most one host atom on a wrong site, so it leaves out clusters of vacancies. This is diffusion through the perfect lattice, while in a real film grain boundaries are often much faster.", "definitions": "The migration barrier is the highest saddle of the lowest path found on which the guest can travel without end, over the defect's lowest form. The pair has to travel as a whole, so the vacancy must also get round the guest, or leave it and come back. A binding energy is positive where the two attract. The activation energies are the highest saddle over the lone guest on its site, with and without the cost of making the vacancy, and hold at low temperature while few guests are paired. But where a vacancy costs less than the binding energy, most guests on these sites are paired in equilibrium, so the one with equilibrium vacancies counts from the pair, and equals the migration barrier. Clusters aren't allowed for. A guest that prefers another sort of site has to pay that difference too. A removed host atom goes to a reservoir at either of two limits. Each is where the host meets that pure element (body-centred cubic Nb; diamond) or, if that comes first, where the other element's vacancies cost nothing. Each method has its own limits, which are named as in r²SCAN. These are outer bounds, which ignore antisites, the host's other compounds and any that the guest would form. A relaxation volume is by how much the defect would swell a free crystal, and directions are on the conventional cell's three axes.", "known_errors": "Against measurements, the main method's activation energies with equilibrium vacancies, taken at a pure element's chemical potential or midway between the two and not at these records' narrower limits, were 51% off on average (2.25 eV, and at worst 101% too high, for Mo in MoSi₂) for 10 cases in TiC, ZrC, NbC, NiAl, MoSi₂, TiSi₂, CoSi₂ and TiN, and 9 were too high. That misses our mark for the values. The other functionals erred alike. The cell's size and the search's limits explain a part. The rest, which wasn't tested, is probably that real samples are off stoichiometry, and diffuse by clusters of defects or along boundaries. So diffusion in a real film may be many decades faster. The barrier wasn't checked apart from the other terms. In tests, a final mesh 1.6 times as dense moved 9 barriers by 0.01 eV on average (0.4% of their size, and 0.03 eV at most), and 21 vacancies' formation energies by 0.03 eV on average (1.4% of their size, and 0.13 eV at most). Cells of twice the size moved 14 barriers by 0.09 eV on average (3.0% of their size, and 0.39 eV at most), and 12 vacancies' formation energies by 0.07 eV on average (2.3% of their size, and 0.29 eV at most). VASP in our DFT code's place moved 7 barriers by 0.01 eV on average (0.3% of their size, and 0.02 eV at most), and 4 vacancies' formation energies by 0.01 eV on average (0.3% of their size, and 0.02 eV at most). The search can miss a lower path or form. Of 53 routes that a test searched again, twice as hard and with other potentials, 4 ended with a saddle or a resting form over 0.1 eV lower, and 2 with one that much higher, by up to 23% of the barrier. Binding energies are less sure in proportion. The denser mesh moved 7 of them by 0.03 eV on average (9% of their size, and 0.06 eV at most), and the larger cells moved 10 by 0.04 eV (10%, and 0.14 eV at most).", "host": {"name": "NbC", "structure": "rock salt", "space_group": "Fm-3m (225)", "r²SCAN lattice constants, Å": [4.482, 4.482, 4.482], "r²SCAN bulk modulus, GPa": 311, "supercell": "128 sites, at least 12.68 Å from their images", "formation energy, eV per atom": {"r²SCAN": -0.69, "PBEsol": -0.63, "RPBE": -0.61, "optB86b-vdW": -0.65}, "r²SCAN mean Bader charges, e": {"Nb": 1.85, "C": -1.85}, "r²SCAN chemical potentials, in eV from the pure elements'": {"Nb-rich (where C vacancies cost nothing)": {"Nb": -1.32, "C": -0.06}, "C-rich": {"Nb": -1.38, "C": 0.0}}}, "values": {"migration barrier, eV": {"r²SCAN": 4.23, "PBEsol": 4.42, "RPBE": 4.01, "optB86b-vdW": 4.35}, "vacancy's formation energy, eV": {"against pure Nb": {"r²SCAN": 4.43, "PBEsol": 4.94, "RPBE": 4.22, "optB86b-vdW": 4.68}, "Nb-rich (where C vacancies cost nothing)": {"r²SCAN": 3.11, "optB86b-vdW": 3.5}, "C-rich": {"r²SCAN": 3.04, "optB86b-vdW": 3.38}}, "activation energy with equilibrium vacancies, eV": {"Nb-rich (where C vacancies cost nothing)": {"r²SCAN": 7.41, "optB86b-vdW": 7.93}, "C-rich": {"r²SCAN": 7.35, "optB86b-vdW": 7.8}}, "binding energy of the lowest pair, eV": {"r²SCAN": -0.08, "PBEsol": -0.07, "RPBE": -0.07, "optB86b-vdW": -0.07}, "activation energy at a fixed concentration of vacancies, eV": {"r²SCAN": 4.31, "PBEsol": 4.49, "RPBE": 4.09, "optB86b-vdW": 4.43}, "r²SCAN binding energy of a pair 5.49 Å apart, eV": -0.08, "the path's highest hop that moves the guest": {"in which": "the guest moves 2.35 Å", "its top over the lowest pair, eV": {"r²SCAN": 0.66, "PBEsol": 0.74, "RPBE": 0.63, "optB86b-vdW": 0.71}}, "directions": "That barrier is for travel in all three dimensions.", "agreement": "r²SCAN, PBEsol, RPBE and optB86b-vdW put the migration barrier from 4.01 to 4.42 eV, a spread of 10% of r²SCAN's value."}, "rates": {"about": "Each is log₁₀ of a rate in s⁻¹, as ν exp(−E/kT) with that functional's energy. ν is 4.7 THz, the frequency in a sine-shaped well of the limiting hop's r²SCAN height, length and mass. That leaves out the entropy and the number of equivalent hops, which can add two or more decades, and an error of 0.1 eV is 0.75 decades at 400 °C.", "one pair's passages over the highest saddle": {"100 °C": {"r²SCAN": -44.4, "PBEsol": -47.0, "RPBE": -41.5, "optB86b-vdW": -46.1}, "400 °C": {"r²SCAN": -19.0, "PBEsol": -20.4, "RPBE": -17.4, "optB86b-vdW": -19.9}, "800 °C": {"r²SCAN": -7.2, "PBEsol": -8.1, "RPBE": -6.2, "optB86b-vdW": -7.8}}}, "the lowest form, in r²SCAN": {"form": "The guest is on a site of Nb, 0.04 Å from its centre. Empty site: Nb (5.5 Å from the guest).", "guest's nearest atoms' distances, Å": {"C": [2.25, 2.25, 2.26, 2.27, 2.3, 2.3]}, "guest's Bader charge, e": 1.08, "guest's Bader volume, Å³": 8.9, "guest's moment, μB": 0.0, "relaxation volume, Å³": -3.6, "atoms around the guest (x y z from it, Å)": "C -0.02 2.25 -0.01; C 2.25 -0.02 -0.01; C -0.02 -0.02 2.26; C -0.03 -0.03 -2.27; C -2.29 -0.02 -0.01; C -0.02 -2.30 -0.01; Nb 2.21 2.21 -0.05; Nb -0.01 2.19 -2.24; Nb 2.19 -0.02 -2.24; Nb -2.26 2.19 0.00; Nb 2.19 -2.26 0.00; Nb 2.19 0.02 2.27; Nb 0.02 2.19 2.27; Nb -2.24 -0.03 2.23; Nb -0.03 -2.24 2.23; Nb -0.03 -2.24 -2.24; Nb -2.24 -0.03 -2.24; Nb -2.24 -2.24 -0.01"}, "the highest saddle, in r²SCAN": {"on a hop in which": "an atom of Nb moves 3.05 Å", "that atom's nearest atoms' distances, Å": {"C": [1.96, 2.02, 2.17, 2.17]}, "guest's nearest atoms' distances, Å": {"C": [2.01, 2.16, 2.16, 2.37, 2.37], "Nb": [2.6]}, "guest's Bader charge, e": 0.91, "guest's Bader volume, Å³": 9.1, "guest's moment, μB": 0.0, "relaxation volume, Å³": 4.0, "atoms around the guest (x y z from it, Å)": "C 0.16 -2.00 0.16; C -2.13 0.35 0.15; C 0.15 0.36 -2.13; C 0.27 0.39 2.32; C 2.32 0.39 0.26; Nb 1.18 1.99 1.18; C -0.08 2.80 -0.08; Nb -2.13 -1.91 0.17; Nb 0.17 -1.91 -2.13; Nb -2.05 0.34 -2.06; Nb 0.15 -1.88 2.43; Nb 2.43 -1.88 0.15; Nb -2.08 0.44 2.36; Nb 2.36 0.44 -2.08; Nb -2.12 2.61 0.19; Nb 0.19 2.61 -2.12; C -2.08 -1.89 -2.08"}, "path": {"about": "Energies here are r²SCAN's with the quicker settings, over form A, which is the lowest with the final ones. These hops can be repeated without end, and each round advances the guest by 1.58 Å along [1 0 1] on average.", "forms": {"A": {"energy, eV": 0.0, "form": "The guest is on a site of Nb, 0.04 Å from its centre. Empty site: Nb (5.5 Å from the guest)."}, "B": {"energy, eV": 0.23, "form": "The guest is on a site of Nb, 0.41 Å from its centre. Empty site: Nb (2.8 Å from the guest)."}}, "hops": [{"from": "B", "to": "B", "in which": "an atom of Nb moves 3.05 Å", "top, eV": 4.13}, {"from": "B", "to": "B", "in which": "the guest moves 2.35 Å", "top, eV": 0.64}]}, "notes_on_the_results": {"doubts": ["In PBEsol and RPBE, unlike r²SCAN, this ideal crystal would gain by forming vacancies or its elements at any chemical potentials, so they have no values at the limits. In PBEsol that may come only from a slight distortion of the perfect supercell."]}, "run_times": ["r²SCAN relaxation of the perfect supercell, in our DFT code (128 atoms): 99 s on 16 vCPUs (AMD EPYC).", "r²SCAN single points at the full cutoff, on the fine mesh with a search for lower electronic states, and on the coarse mesh, in our DFT code, 2 runs (127 to 128 atoms): 658 to 736 s each on 16 vCPUs (AMD EPYC).", "single points in PBEsol, RPBE, optB86b-vdW, in our DFT code, 2 runs (127 to 128 atoms): 96 s each on 8 vCPUs (AMD EPYC).", "relaxations of a reference crystal or molecule in each functional, in our DFT code, 8 runs (1 to 8 atoms): 4 to 12 s each on 8 vCPUs (AMD EPYC).", "a search for forms and paths with the learned potential PET-OMat-S 1.0, which only proposes structures (127 atoms): 2,862 s on 8 vCPUs (AMD EPYC).", "a stretch of the search for the lowest path, which is many r²SCAN relaxations and elastic bands, in our DFT code (127 atoms): 177 s on one H100.", "r²SCAN single points at the full cutoff, on the fine mesh with a search for lower electronic states, and on the coarse mesh, in our DFT code, 6 runs (127 to 128 atoms): 27 to 44 s each on one H100.", "single points in PBEsol, RPBE, optB86b-vdW, in our DFT code, 2 runs (127 to 128 atoms): 17 to 25 s each on one H100.", "a search for single sites' forms with the learned potential PET-OMat-S 1.0, which only proposes structures, 2 runs (127 to 128 atoms): 82 to 439 s each on 4 vCPUs (AMD EPYC).", "r²SCAN relaxations of one site, in our DFT code, 2 runs (127 to 128 atoms): 186 to 807 s each on 8 vCPUs (AMD EPYC, AMD EPYC 9755)."]}